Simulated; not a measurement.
{"formula": "CsNaTeCl6", "space_group": "P312", "property": "refractive index and optical absorption", "method": {"name": "r²SCAN+rVV10 by independent particles, moved to HSE06's gap, without excitons, local fields, phonons or spin–orbit coupling", "program": "dft", "known_error": "In our tests on 54 crystals with direct gaps over 1.2 eV, it missed the refractive index measured below the gap by 3% on average, while Abbe numbers were about a quarter too high, and absorption near the edge was often only half the measured."}, "notes": ["The onsets share the error of HSE06's gap. In our tests on 150 semiconductors to which it gave 1 to 4 eV, HSE06 missed the measured gap by 0.3 eV on average, and was up to about 1 eV too narrow in ionic ones.", "Coordinates of k are in the reciprocal axes of the conventional cell.", "The remaining notes are on the crystal's structure and ground state.", "The gap of a halide in r²SCAN+rVV10 is typically 25 to 35% too narrow, by our tests.", "With spin–orbit coupling a gap in r²SCAN+rVV10 is usually too narrow, so it needn't be nearer the real one than the gap without."], "caution": "Some of these results are doubtful; see the notes after them.", "values": {"refractive_index_at_long_wavelengths": 1.84, "electronic_permittivity": 3.38, "refractive_index_at_589_nm": 1.92, "refractive_index_at_589_nm_by_polarisation": {"across c": 1.92, "along c": 1.93}, "birefringence_at_long_wavelengths": 0.005, "birefringence_at_589_nm": 0.002, "abbe_number": 13, "onset_of_direct_absorption_at_1_per_μm_eV": 3.99, "onset_above_band_gap_eV": 0.07, "onset_of_direct_absorption_at_10_per_μm_eV": 4.01, "direct_absorption_at_589_nm_per_μm": 0, "efficiency_of_an_ideal_solar_cell_0.5_μm_thick_by_direct_absorption_percent": 0.0}, "structure": {"cell": {"a": 6.929, "c": 7.557}, "sites": [["Cs", "1a", 0, 0, 0], ["Na", "1d", "1/3", "2/3", 0.5], ["Te", "1f", "2/3", "1/3", 0.5], ["Cl", "6l", 0.379, 0.0225, 0.697]], "relaxed_in": "r²SCAN+rVV10", "starting_structure": "a calculated one from the Alexandria database"}, "ground_state": {"method": "r²SCAN+rVV10", "program": "dft", "energy_above_hull_meV_per_atom": 59, "magnetic_order": "none"}, "notes_on_the_results": {"notes": ["Every transition is moved up by 0.55 eV, which makes the least direct gap 3.99 eV, as in HSE06. The band gap in HSE06 is 3.92 eV, and without phonons nothing is absorbed between the two.", "The transition across r²SCAN+rVV10's least direct gap, at a point near k = (0.33, 0.33, 0.31), is allowed: its Kane energy 2|p|²/m is 1.09 eV, as a mean over polarisations (1.6 across c and 0.00 along c).", "The polarisations' onsets lie close together: their spread, from where one reaches 1 per μm to where all do, is 0.02 eV.", "Up to 11 eV, the mean ε₂, smoothed by 0.1 eV, has 5 peaks, of which the lowest in energy and the most prominent are 10 at 4.2 eV, 2.0 at 5.2 eV, 12 at 6.2 eV and 4.1 at 10.7 eV.", "Spin–orbit coupling, which is left out, narrows the least direct gap by 0.38 eV, and may move the onsets by as much."]}, "run_times": {"this_property": ["HSE06 single point with band energies (9 atoms, 3×3×3 k-mesh, bands at 5 k-points): 29 s on 16 vCPUs (Intel Xeon).", "r²SCAN+rVV10 single point with independent-particle optics (9 atoms, 4×4×4 k-mesh, 92 bands, k·p interpolation between the k-points): 23 s on 4 vCPUs (AMD EPYC).", "r²SCAN+rVV10 single point with independent-particle optics (9 atoms, 4×4×4 k-mesh, 1 k-point for the optics, 22 empty bands): 18 s on 4 vCPUs (AMD EPYC).", "Together these used 10 vCPU-minutes."]}}